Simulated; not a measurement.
{"formula": "Mn2Co", "space_group": "Imma", "property": "Bader charges", "method": {"name": "r²SCAN, with Bader's analysis of the density", "program": "our DFT code", "known_error": "In our tests on over 100 crystals, our DFT code's and VASP's mean charges of an element differed by 0.01 e in the median, and by about 0.3 e at most, in perchlorates, where our DFT code's match a calculation with all the electrons."}, "notes": ["Sites are numbered by element in the order of the structure's list, and are given only where an element's atoms differ by 0.05 e or more.", "A Bader charge is not an oxidation state: in a salt it's usually smaller, and in an alloy it also counts how the atoms share the space.", "Our own script averages the atoms' charges, and gives any maximum of the density on a bond between two like atoms of a non-metal or metalloid to those atoms.", "Electrons between the atoms, as in an electride, count as an atom's unless the density has a maximum there.", "The remaining notes are on the crystal's structure and ground state.", "r²SCAN puts the magnetic metals Cr, Fe and Co too low in energy beside many of their compounds, so one that has been made can seem unstable, most of all where that element is among its competing phases.", "r²SCAN can give a metal moments that are too large, or that the real one lacks, and can choose the wrong order.", "r²SCAN's large moments on Mn made several metals' volumes over 5% too large in our tests."], "caution": "The crystal's structure or ground state is in some doubt; see the notes after the results.", "structure": {"cell": {"a": 3.036, "b": 4.058, "c": 24.491}, "sites": [["Mn", "4e", 0, 0.25, 0.0379], ["Mn", "4e", 0, 0.25, 0.2063], ["Mn", "4e", 0, 0.25, 0.3765], ["Mn", "4e", 0, 0.25, 0.8753], ["Co", "4e", 0, 0.25, 0.5431], ["Co", "4e", 0, 0.25, 0.7103]], "relaxed_in": "r²SCAN", "starting_structure": "a calculated one from the Alexandria database"}, "values": {"mean_charges_e": {"Mn": 0.22, "Co": -0.45}, "charges_of_unlike_sites_e": {"Mn1": 0.36, "Mn2": 0.27, "Mn3": 0.02, "Mn4": 0.24, "Co1": -0.51, "Co2": -0.39}, "mean_basin_volumes_Å3": {"Mn": 12.2, "Co": 13.3}}, "ground_state": {"method": "r²SCAN", "program": "our DFT code", "energy_above_hull_meV_per_atom": 120, "magnetic_order": "ferrimagnetic"}, "notes_on_the_results": {"notes": ["The remaining notes are on the crystal's structure and ground state.", "The crystal's relaxation moved far from the starting structure.", "The crystal's relaxation began in space group I4_1/amd with 12 atoms in the primitive cell, and didn't keep that symmetry.", "The crystal lies 120 meV per atom above another structure of this formula, one from our own calculations in space group I4/mmm.", "Against the structure on which the magnetic orders were first compared, the lowest one's relaxation strains the crystal by up to 18.9% and shifts atoms by up to 0.09 Å."]}, "run_times": {"this_property": ["Our DFT code, r²SCAN single point with Bader charges (12 atoms, 576 k-points, spin-polarised): 51 s on 16 vCPUs (AMD EPYC)."]}}